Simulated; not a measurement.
{"material": "amorphous Tm₀.₆Ta₀.₄O₁.₉ on GaN", "family": "amorphous insulators on GaN and silicon carbide", "design": {"channel": "GaN", "host": "Tm", "guest": "Ta", "share": 0.4, "nitrogen": 0}, "what": "band alignment of amorphous Tm₀.₆Ta₀.₄O₁.₉ on GaN(0001)", "method": "The line-up is the mean of 10 stacks in r²SCAN, and the insulator's edges are the median of 6 vibrating cells in dielectric-dependent PBE0. All were quenched with the learned potential PET-MAD. The channel's edges are HSE06's, with spin–orbit coupling. The code is our DFT code, but for the channel's lattice and spin–orbit shift and the permittivity, which are VASP's. The interfaces are abrupt, with no interlayer. A stack has a gap if r²SCAN gives it over 0.3 eV at its one k-point. The others are averaged in, and the barriers are unsound if they are the majority. The optical permittivity is from r²SCAN in VASP.", "check_against_measurements": {"summary": "Barriers for holes were compared with 18 photoemission values from three groups, mostly of simple oxides on GaN. A change of insulator within one group's values was 0.63 eV off, against 1.03 eV for predicting no change, but among the metal oxides alone it was hardly better than predicting no change. Barriers for electrons failed the same check (1.6 eV off, no better than no change), and oxynitrides, the interface's own dipole and the other properties are unchecked.", "properties": {"barrier for holes": {"bar": "missed, with an error in a change of 0.63 eV, where 0.5 was allowed and predicting no change gives 1.03", "least_change_taken_as_resolved": "0.65 eV"}}, "failed": {"barrier for electrons": "an error in a change of 1.63 eV, against a bar of 0.50 and 1.60 for predicting no change"}}, "known_limit": "Against 12 measured cases on GaN and SiC, ten of this method's conduction edges were within about 0.8 eV, as often high as low. MgO's was about 3 eV too low, and that of an oxide of Al and Ti 1.5 eV too high. So a change in the barrier for electrons between insulators was no better than predicting none. Where our DFT code holds a lanthanide's 4f shell in the core, it uses pslibrary's PAW files with an added f projector. That projector was set by agreement with VASP, so a repeat in VASP isn't wholly independent.", "caveats": ["The learned potential treated Tm as Lu. DFT has Tm with its 4f shell in the core, so the edges leave out any 4f levels.", "By our own rule, a cell is partly crystallised if its cations' strongest Bragg peak is over half a perfect crystal's. Glassy ones have 0.15 to 0.4 of it, and some lie between.", "The hybrid's gaps of these glasses can miss those of real films by about 2 eV either way. Silica's is 9.9 eV against a measured 8.9 (Afanas'ev and Stesmans, 2000), and MgO's barriers on GaN are 2.3 eV for holes and 0.1 for electrons, against a measured 1.2 and 2.8 (Supardan and colleagues, 2019)."], "percent_of_stacks_with_a_gap": 100.0, "channel_gap_ev": 3.154, "values": {"electron_barrier_ev": 1.785, "hole_barrier_ev": 0.922, "insulator_gap_ev": 5.86, "density_g_cm3": 8.552, "optical_permittivity": 3.931}, "standard_errors_of_sampling": {"electron_barrier_ev": 0.155, "hole_barrier_ev": 0.112, "insulator_gap_ev": 0.148, "density_g_cm3": 0.04, "optical_permittivity": 0.022}, "partly_crystallised_but_counted_with_the_rest": {"stacks": "0 of 10", "cells_of_the_glass": "0 of 6"}, "definitions": "The barrier for holes is the channel's valence edge less the insulator's, and that for electrons is the insulator's conduction edge less the channel's. By our own rule, the glass's valence edge passes over one filled level for every 20 anions, which in oxides usually puts it 0.2 to 0.7 eV under the highest, and with nitrogen can put it further. Its conduction edge passes over up to as many empty levels that are spread over fewer than ten atoms.", "run_times": ["r²SCAN and HSE06 on the channel's crystal in our DFT code (4 atoms): 11 s on 16 vCPUs (Intel Xeon).", "melt, quench and vibrations of the glass with PET-MAD, 6 runs (99 atoms): 1,842 to 2,835 s each on 4 vCPUs (AMD EPYC).", "r²SCAN relaxation of the glass in our DFT code, 6 runs (99 atoms): 150 to 745 s each on 16 vCPUs (AMD EPYC, Intel Xeon).", "levels of the glass in our DFT code, once with HSE06 and twice with dielectric-dependent PBE0, 6 runs (99 atoms): 195 to 895 s each on 16 vCPUs (AMD EPYC, Intel Xeon).", "melt and quench of the insulator on the channel with PET-MAD, 10 runs (281 atoms): 916 to 1,679 s each on 16 vCPUs (AMD EPYC, Intel Xeon).", "r²SCAN relaxation of the stack in our DFT code, 10 runs (371 atoms): 413 to 1,656 s each on 16 vCPUs (Intel Xeon)."]}